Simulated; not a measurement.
{"series": "A free film of a compound in the phase tetragonal (P4₂/nmc) with (001) faces, 6 layers of cations thick, at its crystal's own lattice, with 4 × (H2O taken up) on each face of the cell", "what_changes": "the compound", "about": "These values are gathered from the members' own records, and the series may have further members that aren't given here. A pair of members is compared in the methods that have both. The methods disagree on it if two put it in opposite orders, each by more than any stated margin, and it's otherwise too close to tell if one is within that margin. Signs are counted likewise. A percentage is null where the mean size is within the margin. Agreement between methods doesn't show that they're right.", "quantities": [{"quantity": "the mean surface energy of its two faces, against free H2O at 0 K, in J/m²", "methods_and_checks": ["Single points, in VASP unless another code is named, on r²SCAN+rVV10 structures that the learned potential PET-MAD searched, at 0 K with static nuclei. One-shot HSE06 is HSE06's energy and levels on r²SCAN+rVV10's orbitals, without self-consistency. r²SCAN+rVV10's adsorption energies of water, with no vibrations, against 10 heats measured on oxides' powders: 39% off on average (our mark is 25%), and 10 are too large in size; the changes between them are 59% off (mark 50%), and 26 of 33 go the right way. This missed our marks. r²SCAN+rVV10's adsorption energies of water and ammonia, with no vibrations, against 6 from thermal desorption off single faces of TiO2 and MgO: 24% off on average (our mark is 25%), and 5 are too large in size; the changes between them are 40% off (mark 50%), and 6 of 6 go the right way. This met our marks. r²SCAN+rVV10's surface energies with water, against 7 measured on powders: 62% off on average (our mark is 25%), and 0 are too large in size; the changes between them are 92% off (mark 50%), and 13 of 17 go the right way. This missed our marks. A search with twice the effort, from another seed, found a lower form, by over 0.02 J/m², in 3 of 34 films with an ending or moved ions that keep their phase. The largest gain was 0.09 J/m², or 8% of their mean surface energy. The records give the forms so found, but a film with no such start may have missed as much."], "members": [{"member": "HfO2", "note": "A film that we count as having left this phase is 0.51 J/m² lower in r²SCAN+rVV10. Any faces with which it leaves its phase are passed over, so its faces needn't be those that it has at other thicknesses. The bare film that its change counts from is only metastable, 0.19 J/m² over one that has left the phase, in r²SCAN+rVV10. Some of its molecules are on no cation, and its levels depend on how those are turned, so they aren't compared.", "r²SCAN+rVV10": -0.897, "r²SCAN": -0.778, "PBEsol": -0.993, "LDA": -1.781, "one-shot HSE06": -0.451, "HSE06": -0.466}, {"member": "ZrO2", "note": "A film that we count as having left this phase is 0.24 J/m² lower in r²SCAN+rVV10. Any faces with which it leaves its phase are passed over, so its faces needn't be those that it has at other thicknesses. The bare film that its change counts from is only metastable, 0.03 J/m² over one that has left the phase, in r²SCAN+rVV10. Some of its molecules are on no cation, and its levels depend on how those are turned, so they aren't compared.", "r²SCAN+rVV10": -0.915, "r²SCAN": -0.795, "PBEsol": -0.997, "LDA": -1.766, "one-shot HSE06": -0.475, "HSE06": -0.492}, {"member": "Hf0.5Zr0.5O2", "note": "A film that we count as having left this phase is 0.34 J/m² lower in r²SCAN+rVV10. Any faces with which it leaves its phase are passed over, so its faces needn't be those that it has at other thicknesses. The bare film that its change counts from is only metastable, 0.13 J/m² over one that has left the phase, in r²SCAN+rVV10. Some of its molecules are on no cation, and its levels depend on how those are turned, so they aren't compared.", "r²SCAN+rVV10": -0.901, "r²SCAN": -0.783, "PBEsol": -0.989, "LDA": -1.763, "one-shot HSE06": -0.46, "HSE06": -0.474}], "agreement": {"margin": 0.02, "all methods": {"on_each_member's_sign": {"agree": 3, "disagree": 0}, "on_each_pair's_order": {"agree": 0, "disagree": 0, "too_close_to_tell": 3}}, "r²SCAN against r²SCAN+rVV10": {"on_each_member's_sign": {"agree": 3, "disagree": 0}, "on_each_pair's_order": {"agree": 0, "disagree": 0, "too_close_to_tell": 3}, "mean_difference": 0.119, "mean_absolute_difference_as_percent_of_the_mean_size": 13.2, "mean_absolute_difference_in_changes_between_members_as_percent_of_their_mean_size": null}, "PBEsol against r²SCAN+rVV10": {"on_each_member's_sign": {"agree": 3, "disagree": 0}, "on_each_pair's_order": {"agree": 0, "disagree": 0, "too_close_to_tell": 3}, "mean_difference": -0.0887, "mean_absolute_difference_as_percent_of_the_mean_size": 9.8, "mean_absolute_difference_in_changes_between_members_as_percent_of_their_mean_size": null}, "LDA against r²SCAN+rVV10": {"on_each_member's_sign": {"agree": 3, "disagree": 0}, "on_each_pair's_order": {"agree": 0, "disagree": 0, "too_close_to_tell": 3}, "mean_difference": -0.866, "mean_absolute_difference_as_percent_of_the_mean_size": 95.7, "mean_absolute_difference_in_changes_between_members_as_percent_of_their_mean_size": null}, "one-shot HSE06 against r²SCAN+rVV10": {"on_each_member's_sign": {"agree": 3, "disagree": 0}, "on_each_pair's_order": {"agree": 0, "disagree": 0, "too_close_to_tell": 3}, "mean_difference": 0.442, "mean_absolute_difference_as_percent_of_the_mean_size": 48.9, "mean_absolute_difference_in_changes_between_members_as_percent_of_their_mean_size": null}, "HSE06 against r²SCAN+rVV10": {"on_each_member's_sign": {"agree": 3, "disagree": 0}, "on_each_pair's_order": {"agree": 0, "disagree": 0, "too_close_to_tell": 3}, "mean_difference": 0.427, "mean_absolute_difference_as_percent_of_the_mean_size": 47.2, "mean_absolute_difference_in_changes_between_members_as_percent_of_their_mean_size": null}}}, {"quantity": "the film's energy over the compound's usual crystal, against free H2O at 0 K, in meV per cation", "methods_and_checks": ["Single points, in VASP unless another code is named, on r²SCAN+rVV10 structures that the learned potential PET-MAD searched, at 0 K with static nuclei. One-shot HSE06 is HSE06's energy and levels on r²SCAN+rVV10's orbitals, without self-consistency. r²SCAN+rVV10's adsorption energies of water, with no vibrations, against 10 heats measured on oxides' powders: 39% off on average (our mark is 25%), and 10 are too large in size; the changes between them are 59% off (mark 50%), and 26 of 33 go the right way. This missed our marks. r²SCAN+rVV10's adsorption energies of water and ammonia, with no vibrations, against 6 from thermal desorption off single faces of TiO2 and MgO: 24% off on average (our mark is 25%), and 5 are too large in size; the changes between them are 40% off (mark 50%), and 6 of 6 go the right way. This met our marks. r²SCAN+rVV10's surface energies with water, against 7 measured on powders: 62% off on average (our mark is 25%), and 0 are too large in size; the changes between them are 92% off (mark 50%), and 13 of 17 go the right way. This missed our marks. A search with twice the effort, from another seed, found a lower form, by over 0.02 J/m², in 3 of 34 films with an ending or moved ions that keep their phase. The largest gain was 0.09 J/m², or 8% of their mean surface energy. The records give the forms so found, but a film with no such start may have missed as much."], "members": [{"member": "HfO2", "note": "A film that we count as having left this phase is 0.51 J/m² lower in r²SCAN+rVV10. Any faces with which it leaves its phase are passed over, so its faces needn't be those that it has at other thicknesses. The bare film that its change counts from is only metastable, 0.19 J/m² over one that has left the phase, in r²SCAN+rVV10. Some of its molecules are on no cation, and its levels depend on how those are turned, so they aren't compared.", "r²SCAN+rVV10": -109.5, "r²SCAN": -58.4, "PBEsol": -127.9, "LDA": -356.4, "one-shot HSE06": 36.2, "HSE06": 31.5}, {"member": "ZrO2", "note": "A film that we count as having left this phase is 0.24 J/m² lower in r²SCAN+rVV10. Any faces with which it leaves its phase are passed over, so its faces needn't be those that it has at other thicknesses. The bare film that its change counts from is only metastable, 0.03 J/m² over one that has left the phase, in r²SCAN+rVV10. Some of its molecules are on no cation, and its levels depend on how those are turned, so they aren't compared.", "r²SCAN+rVV10": -185.0, "r²SCAN": -134.0, "PBEsol": -189.5, "LDA": -420.0, "one-shot HSE06": -31.2, "HSE06": -36.9}, {"member": "Hf0.5Zr0.5O2", "note": "A film that we count as having left this phase is 0.34 J/m² lower in r²SCAN+rVV10. Any faces with which it leaves its phase are passed over, so its faces needn't be those that it has at other thicknesses. The bare film that its change counts from is only metastable, 0.13 J/m² over one that has left the phase, in r²SCAN+rVV10. Some of its molecules are on no cation, and its levels depend on how those are turned, so they aren't compared.", "r²SCAN+rVV10": -145.8, "r²SCAN": -95.1, "PBEsol": -157.1, "LDA": -385.5, "one-shot HSE06": 3.0, "HSE06": -2.1}], "agreement": {"margin": 3.0, "all methods": {"on_each_member's_sign": {"agree": 1, "disagree": 1, "too_close_to_tell": 1}, "on_each_pair's_order": {"agree": 3, "disagree": 0}}, "r²SCAN against r²SCAN+rVV10": {"on_each_member's_sign": {"agree": 3, "disagree": 0}, "on_each_pair's_order": {"agree": 3, "disagree": 0}, "mean_difference": 50.9, "mean_absolute_difference_as_percent_of_the_mean_size": 34.7, "mean_absolute_difference_in_changes_between_members_as_percent_of_their_mean_size": 0.5}, "PBEsol against r²SCAN+rVV10": {"on_each_member's_sign": {"agree": 3, "disagree": 0}, "on_each_pair's_order": {"agree": 3, "disagree": 0}, "mean_difference": -11.4, "mean_absolute_difference_as_percent_of_the_mean_size": 7.8, "mean_absolute_difference_in_changes_between_members_as_percent_of_their_mean_size": 18.4}, "LDA against r²SCAN+rVV10": {"on_each_member's_sign": {"agree": 3, "disagree": 0}, "on_each_pair's_order": {"agree": 3, "disagree": 0}, "mean_difference": -241.0, "mean_absolute_difference_as_percent_of_the_mean_size": 163.9, "mean_absolute_difference_in_changes_between_members_as_percent_of_their_mean_size": 15.8}, "one-shot HSE06 against r²SCAN+rVV10": {"on_each_member's_sign": {"agree": 1, "disagree": 1, "too_close_to_tell": 1}, "on_each_pair's_order": {"agree": 3, "disagree": 0}, "mean_difference": 149.0, "mean_absolute_difference_as_percent_of_the_mean_size": 101.8, "mean_absolute_difference_in_changes_between_members_as_percent_of_their_mean_size": 10.7}, "HSE06 against r²SCAN+rVV10": {"on_each_member's_sign": {"agree": 1, "disagree": 1, "too_close_to_tell": 1}, "on_each_pair's_order": {"agree": 3, "disagree": 0}, "mean_difference": 144.0, "mean_absolute_difference_as_percent_of_the_mean_size": 98.3, "mean_absolute_difference_in_changes_between_members_as_percent_of_their_mean_size": 9.4}}}, {"quantity": "the energy of the change from the bare film, against free H2O at 0 K, in eV for each (H2O taken up)", "methods_and_checks": ["Single points, in VASP unless another code is named, on r²SCAN+rVV10 structures that the learned potential PET-MAD searched, at 0 K with static nuclei. One-shot HSE06 is HSE06's energy and levels on r²SCAN+rVV10's orbitals, without self-consistency. r²SCAN+rVV10's adsorption energies of water, with no vibrations, against 10 heats measured on oxides' powders: 39% off on average (our mark is 25%), and 10 are too large in size; the changes between them are 59% off (mark 50%), and 26 of 33 go the right way. This missed our marks. r²SCAN+rVV10's adsorption energies of water and ammonia, with no vibrations, against 6 from thermal desorption off single faces of TiO2 and MgO: 24% off on average (our mark is 25%), and 5 are too large in size; the changes between them are 40% off (mark 50%), and 6 of 6 go the right way. This met our marks. r²SCAN+rVV10's surface energies with water, against 7 measured on powders: 62% off on average (our mark is 25%), and 0 are too large in size; the changes between them are 92% off (mark 50%), and 13 of 17 go the right way. This missed our marks. A search with twice the effort, from another seed, found a lower form, by over 0.02 J/m², in 3 of 34 films with an ending or moved ions that keep their phase. The largest gain was 0.09 J/m², or 8% of their mean surface energy. The records give the forms so found, but a film with no such start may have missed as much."], "members": [{"member": "HfO2", "note": "A film that we count as having left this phase is 0.51 J/m² lower in r²SCAN+rVV10. Any faces with which it leaves its phase are passed over, so its faces needn't be those that it has at other thicknesses. The bare film that its change counts from is only metastable, 0.19 J/m² over one that has left the phase, in r²SCAN+rVV10. Some of its molecules are on no cation, and its levels depend on how those are turned, so they aren't compared.", "r²SCAN+rVV10": -1.06, "r²SCAN": -0.898, "PBEsol": -0.967, "LDA": -1.4, "one-shot HSE06": -0.708, "HSE06": -0.712}, {"member": "ZrO2", "note": "A film that we count as having left this phase is 0.24 J/m² lower in r²SCAN+rVV10. Any faces with which it leaves its phase are passed over, so its faces needn't be those that it has at other thicknesses. The bare film that its change counts from is only metastable, 0.03 J/m² over one that has left the phase, in r²SCAN+rVV10. Some of its molecules are on no cation, and its levels depend on how those are turned, so they aren't compared.", "r²SCAN+rVV10": -1.034, "r²SCAN": -0.879, "PBEsol": -0.948, "LDA": -1.383, "one-shot HSE06": -0.704, "HSE06": -0.712}, {"member": "Hf0.5Zr0.5O2", "note": "A film that we count as having left this phase is 0.34 J/m² lower in r²SCAN+rVV10. Any faces with which it leaves its phase are passed over, so its faces needn't be those that it has at other thicknesses. The bare film that its change counts from is only metastable, 0.13 J/m² over one that has left the phase, in r²SCAN+rVV10. Some of its molecules are on no cation, and its levels depend on how those are turned, so they aren't compared.", "r²SCAN+rVV10": -1.041, "r²SCAN": -0.884, "PBEsol": -0.954, "LDA": -1.387, "one-shot HSE06": -0.703, "HSE06": -0.709}], "agreement": {"margin": 0.03, "all methods": {"on_each_member's_sign": {"agree": 3, "disagree": 0}, "on_each_pair's_order": {"agree": 0, "disagree": 0, "too_close_to_tell": 3}}, "r²SCAN against r²SCAN+rVV10": {"on_each_member's_sign": {"agree": 3, "disagree": 0}, "on_each_pair's_order": {"agree": 0, "disagree": 0, "too_close_to_tell": 3}, "mean_difference": 0.158, "mean_absolute_difference_as_percent_of_the_mean_size": 15.1, "mean_absolute_difference_in_changes_between_members_as_percent_of_their_mean_size": null}, "PBEsol against r²SCAN+rVV10": {"on_each_member's_sign": {"agree": 3, "disagree": 0}, "on_each_pair's_order": {"agree": 0, "disagree": 0, "too_close_to_tell": 3}, "mean_difference": 0.0887, "mean_absolute_difference_as_percent_of_the_mean_size": 8.5, "mean_absolute_difference_in_changes_between_members_as_percent_of_their_mean_size": null}, "LDA against r²SCAN+rVV10": {"on_each_member's_sign": {"agree": 3, "disagree": 0}, "on_each_pair's_order": {"agree": 0, "disagree": 0, "too_close_to_tell": 3}, "mean_difference": -0.345, "mean_absolute_difference_as_percent_of_the_mean_size": 33.0, "mean_absolute_difference_in_changes_between_members_as_percent_of_their_mean_size": null}, "one-shot HSE06 against r²SCAN+rVV10": {"on_each_member's_sign": {"agree": 3, "disagree": 0}, "on_each_pair's_order": {"agree": 0, "disagree": 0, "too_close_to_tell": 3}, "mean_difference": 0.34, "mean_absolute_difference_as_percent_of_the_mean_size": 32.5, "mean_absolute_difference_in_changes_between_members_as_percent_of_their_mean_size": null}, "HSE06 against r²SCAN+rVV10": {"on_each_member's_sign": {"agree": 3, "disagree": 0}, "on_each_pair's_order": {"agree": 0, "disagree": 0, "too_close_to_tell": 3}, "mean_difference": 0.334, "mean_absolute_difference_as_percent_of_the_mean_size": 32.0, "mean_absolute_difference_in_changes_between_members_as_percent_of_their_mean_size": null}}}, {"quantity": "the mean surface stress, in N/m", "methods_and_checks": ["Single points, in VASP unless another code is named, on r²SCAN+rVV10 structures that the learned potential PET-MAD searched, at 0 K with static nuclei. One-shot HSE06 is HSE06's energy and levels on r²SCAN+rVV10's orbitals, without self-consistency. It hasn't been checked against measurements. A search with twice the effort, from another seed, found a lower form, by over 0.02 J/m², in 3 of 34 films with an ending or moved ions that keep their phase. The largest gain was 0.09 J/m², or 8% of their mean surface energy. The records give the forms so found, but a film with no such start may have missed as much."], "members": [{"member": "HfO2", "note": "A film that we count as having left this phase is 0.51 J/m² lower in r²SCAN+rVV10. Any faces with which it leaves its phase are passed over, so its faces needn't be those that it has at other thicknesses. The bare film that its change counts from is only metastable, 0.19 J/m² over one that has left the phase, in r²SCAN+rVV10. Some of its molecules are on no cation, and its levels depend on how those are turned, so they aren't compared.", "r²SCAN+rVV10": -1.08}, {"member": "ZrO2", "note": "A film that we count as having left this phase is 0.24 J/m² lower in r²SCAN+rVV10. Any faces with which it leaves its phase are passed over, so its faces needn't be those that it has at other thicknesses. The bare film that its change counts from is only metastable, 0.03 J/m² over one that has left the phase, in r²SCAN+rVV10. Some of its molecules are on no cation, and its levels depend on how those are turned, so they aren't compared.", "r²SCAN+rVV10": -0.99}, {"member": "Hf0.5Zr0.5O2", "note": "A film that we count as having left this phase is 0.34 J/m² lower in r²SCAN+rVV10. Any faces with which it leaves its phase are passed over, so its faces needn't be those that it has at other thicknesses. The bare film that its change counts from is only metastable, 0.13 J/m² over one that has left the phase, in r²SCAN+rVV10. Some of its molecules are on no cation, and its levels depend on how those are turned, so they aren't compared.", "r²SCAN+rVV10": -1.03}]}]}